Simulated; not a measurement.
{"formula": "BaPd2As2", "space_group": "I4/mmm", "property": "relaxed structure and ground state", "method": {"name": "r²SCAN+rVV10", "program": "dft", "in_general": "The crystal is relaxed with density functional theory in a plane-wave PAW code, using r²SCAN+rVV10, with spin. That is r²SCAN, a meta-GGA functional, with the nonlocal rVV10 term for dispersion forces. DFT starts from a learned potential's guess (PET-MAD or PET-OMat) where that lies near the starting structure, and from the starting structure too where the guess goes far. A few collinear magnetic orders are tried wherever a moment survives, and the relaxation keeps the starting symmetry unless such an order lowers it. All this is at 0 K, for perfectly ordered crystals, without zero-point energy, spin–orbit coupling or a Hubbard U."}, "structure": {"cell": {"a": 4.486, "c": 10.396}, "sites": [["Ba", "2a", 0, 0, 0], ["Pd", "4d", 0, 0.5, 0.25], ["As", "4e", 0, 0, 0.3708]], "relaxed_in": "r²SCAN+rVV10", "starting_structure": "a calculated one from the Materials Project", "before_relaxation": {"space_group": "I4/mmm", "cell": {"a": 4.531, "c": 10.696}, "sites": [["Ba", "2a", 0, 0, 0], ["Pd", "4d", 0, 0.5, 0.25], ["As", "4e", 0, 0, 0.3681]]}}, "values": {"volume_Å3_per_atom": 20.92, "density_g_per_cm3": 7.94, "formation_energy_eV_per_atom": -0.841, "cohesive_energy_eV_per_atom": 4.29, "band_gap_eV": 0.0, "magnetic_order": "none"}, "notes_on_the_results": {"notes": ["Relaxed BaPd₂As₂: space group I4/mmm, 5 atoms in the primitive cell, 20.92 Å³ per atom, 7.94 g/cm³", "Neighbours: Ba has 8 Pd at 3.43 Å and 8 As at 3.44 Å [2 more As at 3.85 Å]. Pd has 4 As at 2.57 Å, 4 Pd at 3.17 Å and 4 Ba at 3.43 Å [PdAs₄ tetrahedron, angles 104 to 122°]. As has 4 Pd at 2.57 Å, 1 As at 2.69 Å and 4 Ba at 3.44 Å.", "Formation energy: −0.841 eV per atom, from bcc Ba (space group Im-3m), fcc Pd (space group Fm-3m, ferromagnetic in r²SCAN+rVV10, unlike the real metal; the moments lower it by about 10 meV per atom) and grey As (space group R-3m).", "Magnetism: no moments. No lower state came from starting with parallel spins.", "Band gap (r²SCAN+rVV10): none, so it is a metal. The density of states at the Fermi level, averaged over about 0.1 eV, is 0.42 per eV per atom."]}, "run_times": {"this_calculation": ["The learned potential PET-MAD, first guess at the structure, which DFT may not use (5 atoms): 16 s on 4 vCPUs (Intel Xeon).", "r²SCAN+rVV10 single point, 5 runs (5 atoms): from 6 s (75 k-points, spin-polarised) to 15 s (864 k-points) on 4 vCPUs (Intel Xeon), summing to 54 s.", "r²SCAN+rVV10 relaxation (5 atoms, 400 k-points, 5 steps): 16 s on 4 vCPUs (Intel Xeon).", "r²SCAN+rVV10 single point with band energies (5 atoms, 432 k-points, bands at 199 k-points): 25 s on 4 vCPUs (Intel Xeon).", "Together these used 7.4 vCPU-minutes."]}}